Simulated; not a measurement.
{"formula": "Rb2PbMgCl6", "space_group": "Fm-3m", "property": "spin–orbit splittings at the band edges", "method": {"name": "r²SCAN with spin–orbit coupling", "program": "dft", "known_error": "In our tests on 11 semiconductors with no atom heavier than tellurium, r²SCAN's split-off energies were typically 5% under the measured ones (in Carrier and Wei, arXiv:cond-mat/0403409), while its gaps are usually too narrow, and its spin splittings have had only one test against measurement (Sakano et al., arXiv:1205.3005)."}, "notes": ["The bands, and so the gap, were made self-consistent with spin–orbit coupling, with no atom moved.", "The crystal has an inversion, which with time reversal keeps every level twofold, so no band's spins are split.", "Coordinates of k are in the reciprocal axes of the conventional cell.", "The remaining notes are on the crystal's structure and ground state.", "Without spin–orbit coupling, the gap in r²SCAN+rVV10 of a halide of Tl or Pb is typically about 10% too narrow.", "With spin–orbit coupling a gap in r²SCAN+rVV10 is usually too narrow, so it needn't be nearer the real one than the gap without."], "values": {"r²SCAN_gap_without_the_coupling_eV": 4.36, "r²SCAN_gap_with_the_coupling_eV": 3.75, "valence_top_at": "near k = (1, 0.33, 0)", "conduction_bottom_at": "Γ", "valence_spin_splitting_meV": 0, "valence_spin_splitting_coefficient_α_eV_Å": 0, "conduction_spin_splitting_meV": 0, "conduction_spin_splitting_coefficient_α_eV_Å": 0}, "structure": {"cell": {"a": 10.564}, "sites": [["Rb", "8c", 0.25, 0.25, 0.25], ["Pb", "4a", 0, 0, 0], ["Mg", "4b", 0.5, 0.5, 0.5], ["Cl", "24e", 0.2658, 0, 0]], "relaxed_in": "r²SCAN+rVV10", "starting_structure": "a calculated one from the Alexandria database"}, "ground_state": {"method": "r²SCAN+rVV10", "program": "dft", "energy_above_hull_meV_per_atom": 47, "magnetic_order": "none"}, "notes_on_the_results": {"notes": ["Without the coupling, the conduction edge at L has three levels within 1.38 eV. With it, the second pair of levels there lies 1.60 eV higher than the first, and the third 2.29 eV higher. The closest fit to one threefold level has a split-off energy of 1.49 eV. That doesn't count as a value, since levels so far apart may be unrelated, and fit by chance.", "Without the coupling, the valence edge isn't a threefold level that lies clear of the other bands, so it gets no split-off energy."]}, "run_times": {"this_property": ["r²SCAN single point, 2 runs (10 atoms): 6 s (3×3×3 k-mesh) and 8 s (5×5×5 k-mesh) on 4 vCPUs (Intel Xeon).", "r²SCAN single point with band energies, 2 runs (10 atoms, 3×3×3 k-mesh): 8 s (bands at 13 k-points) and 10 s (bands at 22 k-points) on 4 vCPUs (Intel Xeon).", "r²SCAN+SOC single point with band energies (10 atoms, 3×3×3 k-mesh, with a search for the band edges over many further k-points): 8 s on 16 vCPUs (Intel Xeon).", "Together these used 4.3 vCPU-minutes."]}}